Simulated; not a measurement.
{"formula": "NaSc3Br8", "space_group": "Cmc2_1", "property": "electric field gradients and quadrupole couplings", "method": {"name": "r²SCAN+rVV10", "program": "dft", "known_error": "In our tests on 74 crystals, none a known magnet or with a U, 83 quadrupole couplings lay typically 10% from the measured ones, but small ones can be far off, and in four salts with nearly degenerate d orbitals Fe's Mössbauer splittings were mostly 1.6 to 3 times too large."}, "notes": ["The gradients are for atoms at rest. Vzz is the tensor's principal value of largest size. A coupling is the size of eQVzz/h, for the isotope's tabulated quadrupole moment Q (Stone, IAEA, INDC(NDS)-0833, 2021). A site's number counts its element's sites in the structure's order.", "The gradients are those of the magnetic state, whose order, uneven filling of the orbitals or slight distortion can give a site a gradient or an asymmetry that the structure's symmetry forbids. Where it makes a site's atoms differ, the largest is given. An NQR line leaves out the hyperfine field of that order, which would split it.", "The remaining notes are on the crystal's structure and ground state.", "Without a U, the gap in r²SCAN+rVV10 of a compound with moments on an open d shell can be several times too narrow.", "r²SCAN+rVV10 can choose the wrong magnetic order, or give one to a crystal that really has none."], "caution": "Some of these results are doubtful; see the notes after them.", "values": {"sites": {"Na": {"Vzz_1e21_V_per_m2": 0.3, "asymmetry": 0.79, "isotope": "23Na", "quadrupole_coupling_size_MHz": 0.743, "highest_NQR_line_MHz": 0.408}, "Sc1": {"Vzz_1e21_V_per_m2": 0.44, "asymmetry": 0.36, "isotope": "45Sc", "quadrupole_coupling_size_MHz": 2.32, "highest_NQR_line_MHz": 0.491}, "Sc2": {"Vzz_1e21_V_per_m2": 2.58, "asymmetry": 0.91, "isotope": "45Sc", "quadrupole_coupling_size_MHz": 13.7, "highest_NQR_line_MHz": 2.68}, "Br1": {"Vzz_1e21_V_per_m2": -10.9, "asymmetry": 0.11, "Vzz_axis": "towards a neighbouring Na", "isotope": "79Br", "quadrupole_coupling_size_MHz": 81.5, "highest_NQR_line_MHz": 40.9}, "Br2": {"Vzz_1e21_V_per_m2": -3.56, "asymmetry": 0.43, "Vzz_axis": "along b", "isotope": "79Br", "quadrupole_coupling_size_MHz": 26.6, "highest_NQR_line_MHz": 13.7}, "Br3": {"Vzz_1e21_V_per_m2": -14.8, "asymmetry": 0.16, "Vzz_axis": "at 90° to its shortest bond (to Sc)", "isotope": "79Br", "quadrupole_coupling_size_MHz": 110, "highest_NQR_line_MHz": 55.5}, "Br4": {"Vzz_1e21_V_per_m2": -5.36, "asymmetry": 0.09, "Vzz_axis": "at 68° to its shortest bond (to Sc)", "isotope": "79Br", "quadrupole_coupling_size_MHz": 40.0, "highest_NQR_line_MHz": 20.0}, "Br5": {"Vzz_1e21_V_per_m2": -13.7, "asymmetry": 0.24, "Vzz_axis": "at 89° to its shortest bond (to Sc)", "isotope": "79Br", "quadrupole_coupling_size_MHz": 102, "highest_NQR_line_MHz": 51.6}, "Br6": {"Vzz_1e21_V_per_m2": -8.05, "asymmetry": 0.58, "Vzz_axis": "towards a neighbouring Na", "isotope": "79Br", "quadrupole_coupling_size_MHz": 60.1, "highest_NQR_line_MHz": 31.7}}}, "structure": {"cell": {"a": 7.769, "b": 13.013, "c": 13.341}, "sites": [["Na", "4a", 0, 0.157, 0], ["Sc", "4a", 0, 0.3115, 0.2585], ["Sc", "8b", 0.2417, 0.0898, 0.2614], ["Br", "4a", 0, 0.0036, 0.6493], ["Br", "4a", 0, 0.155, 0.3952], ["Br", "4a", 0, 0.3362, 0.8749], ["Br", "4a", 0, 0.4991, 0.1471], ["Br", "8b", 0.2352, 0.4148, 0.3724], ["Br", "8b", 0.2491, 0.2505, 0.6358]], "relaxed_in": "r²SCAN+rVV10", "starting_structure": "a calculated one from the Alexandria database"}, "ground_state": {"method": "r²SCAN+rVV10", "program": "dft", "energy_above_hull_meV_per_atom": 11, "magnetic_order": "antiferromagnetic", "kind_of_order_is_decided_in_this_method": false}, "notes_on_the_results": {"notes": ["By Löwdin's projections, Br1's p orbital along the axis of Vzz holds 1.88 electrons, and the two across it 1.79 each on average; Br3's p orbital along the axis of Vzz holds 1.91 electrons, and the two across it 1.80 each on average; Br5's p orbital along the axis of Vzz holds 1.91 electrons, and the two across it 1.81 each on average. These counts move charge from anions to cations, so they compare only between sites with like neighbours, and to about 0.03 electron. In our tests an imbalance of under 0.2 electron followed the gradient poorly.", "Where the asymmetry is near 1, Vzz's sign and axis say little.", "The remaining notes are on the crystal's structure and ground state.", "The crystal's relaxation began in space group P6_3mc with 24 atoms in the primitive cell, and didn't keep that symmetry.", "Against the structure on which the magnetic orders were first compared, the lowest one's relaxation strains the crystal by up to 2.0% and shifts atoms by up to 0.23 Å."]}, "run_times": {"this_property": ["r²SCAN+rVV10 single point with electric field gradients (48 atoms, 96 k-points, spin-polarised): 7.0 min on 16 vCPUs (Intel Xeon).", "r²SCAN+rVV10 single point (48 atoms, 96 k-points, spin-polarised): 8.0 min on 16 vCPUs (Intel Xeon).", "Together these used 4.0 vCPU-hours."]}}